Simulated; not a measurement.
{"formula": "Y2CoNiGe4", "space_group": "Amm2", "property": "plasma frequency and Fermi velocity", "method": {"name": "r²SCAN", "program": "The DFT code and BoltzTraP2 26.3.1", "known_error": "In our tests on 28 metals, its plasma frequencies missed the measured ones by 13% in the median and were mostly too high, most of all in the magnets Fe and FeSn, at 1.7 and 2.6 times the measured."}, "notes": ["BoltzTraP2 interpolated the bands from 654 irreducible k-points. The sums over the Fermi surface are at 300 K, without spin–orbit coupling. The plasma frequency is Drude's, unscreened. All electrons are taken to have one mean free path λ, which isn't calculated. Correlations that make electrons heavier are left out.", "The remaining notes are on the crystal's structure and ground state.", "r²SCAN puts the magnetic metals Cr, Fe and Co too low in energy beside many of their compounds, so one that has been made can seem unstable, most of all where that element is among its competing phases."], "structure": {"cell": {"a": 4.147, "b": 4.121, "c": 16.431}, "sites": [["Y", "2a", 0, 0, 0], ["Y", "2b", 0.5, 0, 0.2178], ["Co", "2a", 0, 0, 0.7916], ["Ni", "2b", 0.5, 0, 0.43], ["Ge", "2a", 0, 0, 0.3594], ["Ge", "2a", 0, 0, 0.6545], ["Ge", "2b", 0.5, 0, 0.568], ["Ge", "2b", 0.5, 0, 0.8574]], "relaxed_in": "r²SCAN", "starting_structure": "a calculated one from the Open Quantum Materials Database"}, "values": {"plasma_frequency_eV": 4.47, "rms_fermi_velocity_1e5_m_per_s": 5.55, "resistivity_times_mean_free_path_1e-16_ohm_m2": 14.2, "lowest_plasma_frequency_eV": 2.68, "highest_plasma_frequency_eV": 5.3, "resistivity_times_mean_free_path_along_best_axis_1e-16_ohm_m2": 9.98, "resistivity_times_mean_free_path_along_worst_axis_1e-16_ohm_m2": 37.3}, "ground_state": {"method": "r²SCAN", "program": "dft", "energy_above_hull_meV_per_atom": 1, "magnetic_order": "none"}, "notes_on_the_results": {"notes": ["The plasma frequency is 5.30 eV along a, 4.97 along b and 2.68 along c, with a root mean square of 4.47. On their own k-mesh, these sums have 0.44 states per eV and atom at the Fermi level.", "The resistivity times λ is 9.98 × 10⁻¹⁶ Ω m² along a, 11.8 along b and 37.3 along c, with a harmonic mean of 14.2."]}, "run_times": {"this_property": ["r²SCAN single point with band energies (8 atoms, 320 k-points, bands at 112 k-points): 23 s on 4 vCPUs (AMD EPYC).", "r²SCAN single point with band energies, 4 runs (8 atoms, 320 k-points): from 14 s (bands at 265 k-points) to 24 s (bands at 654 k-points) on 16 vCPUs (AMD EPYC), summing to 82 s.", "BoltzTraP2, band interpolation and Boltzmann transport, 3 runs (8 atoms, 5 bands): from 5 s (112 irreducible k-points) to 8 s (654 irreducible k-points) on 4 vCPUs (AMD EPYC), summing to 20 s.", "Together these used 25 vCPU-minutes."]}}